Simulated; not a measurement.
{"formula": "La2Y4Sn3O2", "space_group": "I4/mmm", "property": "electric field gradients and quadrupole couplings", "method": {"name": "r²SCAN", "program": "dft", "known_error": "In our tests on 74 crystals, none a known magnet or with a U, 83 quadrupole couplings lay typically 10% from the measured ones, but small ones can be far off, and in four salts with nearly degenerate d orbitals Fe's Mössbauer splittings were mostly 1.6 to 3 times too large."}, "notes": ["The gradients are for atoms at rest. Vzz is the tensor's principal value of largest size. A coupling is the size of eQVzz/h, for the isotope's tabulated quadrupole moment Q (Stone, IAEA, INDC(NDS)-0833, 2021). A site's number counts its element's sites in the structure's order.", "Spin–orbit coupling is left out, which can move the gradients at and beside Sn. In our tests it moved some heavy elements' by next to nothing, and Bi's in Bi₂Se₃ by over half.", "The gradients are those of the magnetic state, whose order, uneven filling of the orbitals or slight distortion can give a site a gradient or an asymmetry that the structure's symmetry forbids. Where it makes a site's atoms differ, the largest is given. An NQR line leaves out the hyperfine field of that order, which would split it.", "The remaining notes are on the crystal's structure and ground state.", "r²SCAN can give a metal moments that are too large, or that the real one lacks, and can choose the wrong order."], "caution": "Some of these results are doubtful; see the notes after them.", "structure": {"cell": {"a": 4.693, "c": 25.731}, "sites": [["La", "4e", 0, 0, 0.3047], ["Y", "8g", 0, 0.5, 0.0808], ["Sn", "2a", 0, 0, 0], ["Sn", "4e", 0, 0, 0.1708], ["O", "4e", 0, 0, 0.4084]], "relaxed_in": "r²SCAN", "starting_structure": "a calculated one from the Alexandria database"}, "values": {"sites": {"La": {"Vzz_1e21_V_per_m2": -2.99, "asymmetry": 0.0, "Vzz_axis": "along c (towards a neighbouring O)", "isotope": "139La", "quadrupole_coupling_size_MHz": 14.9, "highest_NQR_line_MHz": 3.2}, "Y": {"Vzz_1e21_V_per_m2": -4.61, "asymmetry": 0.07}, "Sn1": {"Vzz_1e21_V_per_m2": 1.61, "asymmetry": 0.0}, "Sn2": {"Vzz_1e21_V_per_m2": -0.5, "asymmetry": 0.0}, "O": {"Vzz_1e21_V_per_m2": 0.04, "asymmetry": 0.0, "isotope": "17O", "quadrupole_coupling_size_MHz": 0.026, "highest_NQR_line_MHz": 0.008}}}, "ground_state": {"method": "r²SCAN", "program": "dft", "energy_above_hull_meV_per_atom": 48, "magnetic_order": "ferromagnetic", "kind_of_order_is_decided_in_this_method": false}, "notes_on_the_results": {"notes": ["At Y, Sn1, Sn2 and O, a coarser mesh of k-points may change the gradient by up to a quarter, or by 0.04 × 10²¹ V/m² where it is small."]}, "run_times": {"this_property": ["r²SCAN single point with electric field gradients, 2 runs (11 atoms, spin-polarised): 36 s (324 k-points) and 43 s (675 k-points) on 16 vCPUs (AMD EPYC)."]}}